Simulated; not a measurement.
{"formula": "Hf2Pt9Zn", "space_group": "P4/mmm", "property": "Bader charges", "method": {"name": "r²SCAN, with Bader's analysis of the density", "program": "our DFT code", "known_error": "In our tests on over 100 crystals, our DFT code's and VASP's mean charges of an element differed by 0.01 e in the median, and by about 0.3 e at most, in perchlorates, where our DFT code's match a calculation with all the electrons."}, "notes": ["Sites are numbered by element in the order of the structure's list, and are given only where an element's atoms differ by 0.05 e or more.", "A Bader charge is not an oxidation state: in a salt it's usually smaller, and in an alloy it also counts how the atoms share the space.", "Our own script averages the atoms' charges, and gives any maximum of the density on a bond between two like atoms of a non-metal or metalloid to those atoms.", "Electrons between the atoms, as in an electride, count as an atom's unless the density has a maximum there.", "The values leave out spin–orbit coupling."], "values": {"mean_charges_e": {"Hf": 2.0, "Pt": -0.53, "Zn": 0.76}, "charges_of_unlike_sites_e": {"Pt1": -0.29, "Pt2": -0.63, "Pt3": -0.64, "Pt4": -0.48}, "mean_basin_volumes_Å3": {"Hf": 11.2, "Pt": 17.2, "Zn": 10.2}}, "structure": {"cell": {"a": 3.98, "c": 11.843}, "sites": [["Hf", "2g", 0, 0, 0.3263], ["Pt", "1c", 0.5, 0.5, 0], ["Pt", "2e", 0, 0.5, 0.5], ["Pt", "2h", 0.5, 0.5, 0.3313], ["Pt", "4i", 0, 0.5, 0.1625], ["Zn", "1a", 0, 0, 0]], "relaxed_in": "r²SCAN", "starting_structure": "a calculated one from the Alexandria database"}, "ground_state": {"method": "r²SCAN", "program": "our DFT code", "energy_above_hull_meV_per_atom": 0, "magnetic_order": "none"}, "run_times": {"this_property": ["Our DFT code, r²SCAN single point with Bader charges (12 atoms, 486 k-points): 73 s on 4 vCPUs (Intel Xeon)."]}}